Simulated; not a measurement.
{"formula": "Ti5VC3", "space_group": "C2/m", "property": "plasma frequency and Fermi velocity", "method": {"name": "r²SCAN", "program": "The DFT code and BoltzTraP2 26.3.1", "known_error": "In our tests on 28 metals, its plasma frequencies missed the measured ones by 13% in the median and were mostly too high, most of all in the magnets Fe and FeSn, at 1.7 and 2.6 times the measured."}, "notes": ["BoltzTraP2 interpolated the bands from 15548 irreducible k-points. The sums over the Fermi surface are at 300 K, without spin–orbit coupling. The plasma frequency is Drude's, unscreened. All electrons are taken to have one mean free path λ, which isn't calculated. Correlations that make electrons heavier are left out."], "values": {"plasma_frequency_eV": 3.04, "rms_fermi_velocity_1e5_m_per_s": 2.79, "resistivity_times_mean_free_path_1e-16_ohm_m2": 15.8, "lowest_plasma_frequency_eV": 2.76, "highest_plasma_frequency_eV": 3.38, "resistivity_times_mean_free_path_along_best_axis_1e-16_ohm_m2": 12.3, "resistivity_times_mean_free_path_along_worst_axis_1e-16_ohm_m2": 19.6}, "structure": {"cell": {"a": 9.318, "b": 7.111, "c": 7.593, "beta": 114.23}, "sites": [["Ti", "4g", 0, 0.2978, 0], ["Ti", "4i", 0.232, 0, 0.0309], ["Ti", "4i", 0.4369, 0, 0.6369], ["Ti", "8j", 0.1684, 0.2022, 0.6648], ["V", "4i", 0.0955, 0, 0.2973], ["C", "2a", 0, 0, 0], ["C", "2c", 0, 0, 0.5], ["C", "4i", 0.3264, 0, 0.334], ["C", "4i", 0.3336, 0, 0.8327]], "relaxed_in": "r²SCAN", "starting_structure": "a calculated one from the Alexandria database"}, "ground_state": {"method": "r²SCAN", "program": "dft", "energy_above_hull_meV_per_atom": 58, "magnetic_order": "none"}, "notes_on_the_results": {"notes": ["The plasma frequency is 3.38 eV at 9° from [101], 2.97 along b and 2.76 at 3° from [10−1], with a root mean square of 3.04. On their own k-mesh, these sums have 0.58 states per eV and atom at the Fermi level.", "The resistivity times λ is 12.3 × 10⁻¹⁶ Ω m² at 5° from [101], 17.2 along b and 19.6 at 8° from [10−1], with a harmonic mean of 15.8."]}, "run_times": {"this_property": ["r²SCAN single point with band energies, 28 runs (18 atoms, 216 k-points): from 18 s (bands at 93 k-points) to 67 s (bands at 1,196 k-points) on 16 vCPUs (AMD EPYC), summing to 23 min.", "BoltzTraP2, band interpolation and Boltzmann transport, 4 runs (18 atoms, 9 bands): from 4 s (93 irreducible k-points) to 20 s (1,904 irreducible k-points) on 4 vCPUs (AMD EPYC), summing to 34 s.", "BoltzTraP2, band interpolation and Boltzmann transport, 2 runs (18 atoms, 9 bands): 2.0 min (5,553 irreducible k-points) and 14 min (15,548 irreducible k-points) on 32 vCPUs (Intel Xeon).", "Together these used 14 vCPU-hours."]}}